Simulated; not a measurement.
{"formula": "WO2Cl2", "space_group": "Pmc2_1", "property": "point defect", "of": {"defect": "Se on Cl's site"}, "method": {"name": "r²SCAN+rVV10 supercell at one k-point, searched from several starting structures in PBEsol, corrected for its size, and set against HSE06's band edges", "program": "VASP 6.6.1, with our DFT code for the band edges and the permittivity, and pydefect 0.10.1 for the correction", "known_error": "Twenty-four acceptors' levels were 0.26 eV from measured ones on average, and mostly too deep; formation energies were 0.5 eV off for Schottky and Frenkel pairs, nearly all in halides, and a like calculation of neutral oxygen vacancies was 0.8 eV off."}, "notes": ["Charges from +3 to −1 were calculated, in a supercell of 50 atoms whose images lie 10.9 Å apart. There, at one mean-value k-point, away from Γ, VASP relaxed 17 defect structures with PBEsol, and then, with r²SCAN+rVV10, the best at each charge that the defect held. A relaxation stops, often at its first step in the second functional, once it is predicted to gain under 4 meV more in the first or 8 meV in the second, and that gain is counted. One that runs out of steps may have up to 50 meV left. The size correction (after Kumagai and Oba) uses a static permittivity of 3.9 to 8.9 by axis.", "The remaining notes are on the crystal's structure and ground state.", "The gap in r²SCAN+rVV10 is typically 20 to 30% too narrow, by our tests."], "caution": "Some of these results are doubtful; see the notes after them.", "structure": {"cell": {"a": 7.978, "b": 3.865, "c": 7.623}, "sites": [["W", "2a", 0, 0.0554, 0], ["O", "2a", 0, 0.0071, 0.2308], ["O", "2a", 0, 0.4925, 0.483], ["Cl", "4c", 0.2838, 0.0165, 0.4664]], "relaxed_in": "r²SCAN+rVV10", "starting_structure": "a calculated one from the Materials Project"}, "values": {"host_band_gap_eV": 3.2, "stable_charges": [3, 2, 1, 0, -1], "further_charges_may_be_stable": true, "transition_levels": [{"charges": "+3/+2", "above_valence_band_eV": 1.15, "below_conduction_band_eV": 2.05}, {"charges": "+2/+1", "above_valence_band_eV": 1.29, "below_conduction_band_eV": 1.91}, {"charges": "+1/0", "above_valence_band_eV": 2.09, "below_conduction_band_eV": 1.11}, {"charges": "0/-1", "above_valence_band_eV": 2.28, "below_conduction_band_eV": 0.92}], "formation_energy_with_fermi_level_at_valence_band_top_eV": {"+3": -3.04, "+2": -1.89, "+1": -0.6, "0": 1.49, "-1": 3.76}, "formation_energy_with_fermi_level_in_mid_gap_eV": 1.0, "growth_for_these_energies": {"chemical_potentials_from_elements_at_0_K_eV": {"Se": -0.06, "Cl": -1.09}, "in_equilibrium_with": ["solid WOCl₄ from the Materials Project", "solid W₁₇O₄₇ from the Materials Project", "solid WSe₂ from the Materials Project"]}, "unpaired_electrons": {"+3": 0, "+2": 1, "+1": 0, "0": 1, "-1": 0}, "capture_of_a_carrier": {"charge_before": -1, "captures": "hole", "zero_phonon_line_eV": 2.28, "relaxation_energy_eV": 0.75, "mean_phonon_energy_meV": 50, "huang_rhys_factor": 14.9, "classical_barrier_to_nonradiative_capture_eV": 0.78, "emission_peak_if_radiative_eV": 1.53, "emission_width_at_300_K_eV": 0.53}}, "ground_state": {"method": "r²SCAN+rVV10", "program": "our DFT code", "energy_above_hull_meV_per_atom": 17, "magnetic_order": "none"}, "notes_on_the_results": {"notes": ["Aligned by the mean electrostatic potential, HSE06's valence-band top lies 0.54 eV below r²SCAN+rVV10's, and its conduction-band bottom 0.24 eV above r²SCAN+rVV10's, whose gap is 2.41 eV with the supercell's settings. These values leave out spin–orbit coupling, which narrows the ground state's gap by 0.07 eV. Unless it is said below, a deep level stays put while those edges move, so its depth changes by that edge's shift.", "At a charge of −1, it has 1 W at 2.29 Å, where Cl had 1 W at 2.30 Å. At a charge of 0, with one unpaired electron and 69% of the atoms' spin on one Se, it has 1 W at 2.47 Å and 1 O at 2.95 Å, where Cl had 1 W at 2.30 Å and 1 O at 2.92 Å. At a charge of +1, it has 1 Cl at 2.21 Å and 1 W at 2.60 Å, where Cl had 1 W at 2.30 Å, and lies 0.6 Å off the site, and one Cl atom has moved 1.1 Å towards the defect's site. At a charge of +2, with one unpaired electron and 59% of the atoms' spin on one Se, it has 1 Cl at 2.12 Å, where Cl had 1 W at 2.30 Å (of which 1 W is now 2.75 Å away), and lies 0.3 Å off the site, and one Cl atom has moved 1.7 Å towards the defect's site. At a charge of +3, it has 2 Cl at 2.13 to 2.18 Å, where Cl had 1 W at 2.30 Å (of which 1 W is now 2.87 Å away), and lies 0.5 Å off the site, and one Cl atom has moved 1.9 Å towards the defect's site.", "By these energies the crystal can't form from Cl₂ and O₂ at 1000 K and 1 bar (−1.20 eV for Cl and −1.10 eV for O), so the growth that needs the least of those gases is taken, whether or not it is the best.", "At a charge of −1 the defect can capture a hole from the valence-band top, which frees 2.28 eV. The atoms then move, by 4.4 amu^½ Å in mass-weighted distance, and give 0.75 eV to phonons, so the emission peaks at 1.53 eV. Of that relaxation, 0.19 eV is the correction for the cell's size, mostly for the ions' polarisation beyond it. The motion and its forces are only those within the cell. By the forces that set off that motion, the phonons' mean energy is 50 meV, and so the Huang–Rhys factor is 15. That makes the band 0.46 eV wide at half its height in the cold, and 0.53 eV at 300 K. The two states' parabolas cross 0.78 eV up, which is the classical barrier to capture without light. Any error in HSE06's gap passes into these energies. Stiff modes rule the phonons' mean energy, so the Huang–Rhys factor is a lower bound. The hole is taken from its band's edge, though by this method it first traps itself in this crystal, by 0.69 eV, which would lower the zero-phonon line by as much. In our tests in GaN, this method's emission peaks were 0.15 to 0.9 eV too low.", "At a charge of +3 and +1 at least one starting structure didn't settle, or rearranged the whole cell, and is left out.", "With the Fermi level less than 1.01 eV above the valence-band top its energy is below zero, so it would form until it had pushed the Fermi level back.", "The size correction reaches 1.9 eV, so the energy at a charge of +3 is less sure. The charges +2 and 0 are stable by 0.09 eV at most, which is within this method's error, so they may not all be stable. No charge more positive than +3 was calculated, though it may reach one, so a level may be missing, and the formation energy too high. Only the nearest neighbours are listed, so longer bonds may be left out. In such a compound of W, HSE06's gap may be too wide as well as too narrow, and the levels' depths err with it. The edges' error also passes into the formation energies of charged states, and of those with a shallow or localised carrier.", "The remaining notes are on the crystal's structure and ground state.", "The crystal lies 17 meV per atom above another structure of this formula, one from our own calculations in space group Cc."]}, "run_times": {"this_property": ["Our DFT code, r²SCAN single point, 2 runs (10 atoms): 11 s (40 k-points) and 18 s (160 k-points) on 4 vCPUs (AMD EPYC).", "Our DFT code, r²SCAN single point with band energies, 2 runs (10 atoms, 40 k-points): 12 s (bands at 20 k-points) and 24 s (bands at 69 k-points) on 4 vCPUs (AMD EPYC).", "Our DFT code, HSE06 single point with band energies (10 atoms, 54 k-points, bands at 4 k-points): 63 s on 16 vCPUs (AMD EPYC).", "Our DFT code, r²SCAN single point with band energies (10 atoms, 108 k-points, bands at 4 k-points): 10 s on 4 vCPUs (AMD EPYC).", "Our DFT code, r²SCAN DFPT Γ-point phonons, permittivity and Born charges with their ground state (10 atoms, 72 k-points, further k-points of its own for the field's response): 33 s on 16 vCPUs (AMD EPYC).", "pydefect, finite-size charge corrections, 19 runs: 2 to 3 s each on 4 vCPUs (AMD EPYC), summing to 47 s.", "Its runs, timed or not, include those on the perfect crystal, and any on an element, but not those behind its hull of competing phases."]}}